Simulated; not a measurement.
{"formula": "CsRbAu2Se2", "space_group": "Amm2", "property": "band gap", "method": {"name": "HSE06, without phonons or spin–orbit coupling, but for the values that name the coupling", "program": "dft", "known_error": "In our tests on 150 semiconductors to which it gave 1 to 4 eV, HSE06 missed the measured gap by 0.3 eV on average, and was up to about 1 eV too narrow in ionic ones."}, "notes": ["HSE06's band edges were sought on its k-mesh, at points where the ground state's bands lie at or near their edges, and where its own levels pointed to a narrower gap. So a place that symmetry doesn't fix is usually taken from those bands, and is only rough.", "The change that spin–orbit coupling makes to the gap is from HSE06 made self-consistent with it.", "In our tests on 16 gaps under 4 eV, HSE06 with the coupling was 0.2 eV narrower than measured on average, and it can be 1 eV narrower in an ionic crystal.", "Coordinates of k are in the reciprocal axes of the conventional cell."], "structure": {"cell": {"a": 6.739, "b": 6.921, "c": 8.54}, "sites": [["Cs", "2a", 0, 0, 0], ["Rb", "2b", 0.5, 0, 0.2608], ["Au", "4c", 0.2492, 0, 0.6236], ["Se", "2a", 0, 0, 0.4171], ["Se", "2b", 0.5, 0, 0.8285]], "relaxed_in": "r²SCAN+rVV10", "starting_structure": "a calculated one from the Open Quantum Materials Database"}, "values": {"band_gap_eV": 2.57, "gap_type": "indirect", "valence_top_at": "zone-boundary point k = (0, 0, 1)", "conduction_bottom_at": "near k = (0, 0, 0.13)", "least_direct_gap_eV": 2.91, "least_direct_gap_at": "near k = (0, 0, 0.13)", "band_gap_with_spin_orbit_eV": 2.47, "least_direct_gap_with_spin_orbit_eV": 2.8}, "ground_state": {"method": "r²SCAN+rVV10", "program": "dft", "energy_above_hull_meV_per_atom": 6, "band_gap_eV": 2.02, "band_gap_with_spin_orbit_eV": 1.92, "magnetic_order": "none"}, "run_times": {"this_property": ["HSE06 single point with band energies, 2 runs (6 atoms, bands at 2 k-points): 9 s (3×3×3 k-mesh) and 18 s (64 k-points) on 16 vCPUs (AMD EPYC).", "HSE06+SOC single point with band energies (6 atoms, 3×3×3 k-mesh, bands at 2 k-points): 60 s on 16 vCPUs (Intel Xeon).", "Together these used 23 vCPU-minutes."]}}